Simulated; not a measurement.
{"formula": "Sr13Al6Si8O", "space_group": "C2/m", "property": "surface energy and work function", "of": {"face": "(0 1 0)", "termination": "Sr13Al6Si8O, with Sr13Al6Si8O at 2.42 Å beneath it as cut"}, "method": {"name": "r²SCAN on a slab", "program": "dft", "known_error": "In our r²SCAN tests, work functions were 0.2 eV too low on average and up to 0.7 (37 faces of 16 crystals), and five elements' mean surface energies within 21% of measurement; compounds' are untested."}, "notes": ["The surface stress is rough: in our test on one face of a metal, it went from 0.8 to 1.9 N/m with the mesh and the thickness.", "The cut breaks 14.7 Sr–Si (3.32 to 3.60 Å), 11.0 Sr–Al (3.28 to 3.48 Å), 3.7 Sr–Sr (3.47 to 4.02 Å) and 0.6 Sr–O (2.42 Å) bonds per nm², for the two new faces together.", "The slab is bare and stoichiometric. A learned potential (PET-OMat) chose its cut and starting positions, from which r²SCAN relaxed it. A reconstruction may have been missed, and no other thickness was tried."], "values": {"surface_energy_J_per_m2": 0.9, "work_function_eV": 3.26, "tensile_surface_stress_averaged_over_directions_N_per_m": 0.5, "outer_atoms_move_out_from_slab_middle_A": {"Si": -0.28, "Al": 0.2, "Sr": {"least": -0.31, "greatest": 0.24}, "O": 0.02}}, "structure": {"cell": {"a": 22.861, "b": 4.833, "c": 17.538, "beta": 125.25}, "sites": [["Sr", "2a", 0, 0, 0], ["Sr", "4i", 0.3056, 0, 0.3523], ["Sr", "4i", 0.3061, 0, 0.1089], ["Sr", "4i", 0.3154, 0, 0.609], ["Sr", "4i", 0.3475, 0, 0.8843], ["Sr", "4i", 0.4974, 0, 0.1402], ["Sr", "4i", 0.4984, 0, 0.3797], ["Al", "4i", 0.0658, 0, 0.3092], ["Al", "4i", 0.0692, 0, 0.5523], ["Al", "4i", 0.0726, 0, 0.7948], ["Si", "4i", 0.13, 0, 0.2338], ["Si", "4i", 0.1325, 0, 0.965], ["Si", "4i", 0.1386, 0, 0.4834], ["Si", "4i", 0.1443, 0, 0.7282], ["O", "2b", 0, 0.5, 0]], "relaxed_in": "r²SCAN", "starting_structure": "a calculated one from the Materials Project", "slab": {"atoms": 140, "thickness_A": 12.1, "surface_cell": {"a": 17.54, "b": 19.17, "gamma": 76.9}}}, "ground_state": {"method": "r²SCAN", "program": "dft", "energy_above_hull_meV_per_atom": 5, "magnetic_order": "none"}, "run_times": {"this_property": ["The learned potential PET-OMat, first guess at the structure, which DFT may not use (28 atoms): 9 s on 4 vCPUs (AMD EPYC).", "The learned potential PET-OMat, screening and relaxations of candidate slabs, 5 runs: from 11 s (at most 112 atoms) to 8.2 min (at most 112 atoms, 14 faces) on 16 vCPUs (AMD EPYC), summing to 13 min.", "r²SCAN relaxation in a fixed cell, 4 runs (cell with vacuum): from 71 s (28 atoms, 32 k-points, 5 steps) to 3.1 min (140 atoms, 6 k-points, 6 steps) on 16 vCPUs (AMD EPYC), summing to 7.0 min.", "r²SCAN single point, 8 runs: from 70 s (28 atoms, 60 k-points, cell with vacuum) to 2.9 min (140 atoms, 12 k-points, cell with vacuum) on 16 vCPUs (AMD EPYC), summing to 16 min.", "Together these used 9.6 vCPU-hours.", "These runs were for 4 cuts of its faces together."]}}